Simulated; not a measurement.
{"material": "amorphous SiO₂/largely crystalline HfO₂ with an oxide layer of 75% Lu and 25% Zr", "family": "dipole layers between amorphous silica and largely crystalline hafnia", "design": {"dopant": "Lu", "codopant": "Zr", "share": 25}, "added_cations_1e14_per_cm2": {"Lu": 5.44, "Zr": 1.81}, "method": "Learned potentials made this structure. NEP89 quenched the two films, and PET-MAD relaxed them, and then, with every mass set to 25 u, melted the middle of the stack at 5000 K, held it at 3200 K for 4.5 ps, cooled it to 1400 K in 9 ps and then to 100 K, and relaxed it. r²SCAN at 500 eV (PAW, Γ point, dipole correction) then relaxed it for up to 12 steps, towards 0.12 eV/Å. Atoms tagged 0 stayed where the potentials put them, and those tagged 2 moved as one body. The undoped stacks' and crystalline oxides' values were calculated beforehand in the DFT code, with the same PAW files. A threshold shift is the vacuum step of a blank, which is the same stack with a layer of HfO₂, less this stack's.", "check_against_measurements": "This method missed its check: for six elements, differences between mean shifts were 0.32 V off, where 0.25 was allowed and predicting no change gives 0.44. That supports a large change's direction, and not its size. The other quantities are unchecked. No measured shift was compared for Lu. No measured shift was compared for Zr.", "limits": "There is no silicon channel, gate metal or fixed charge, and the layer was put at the interface by hand. The potentials have no explicit long-range electrostatics. PET-MAD's energies favour large dipoles more than r²SCAN's do, so it probably exaggerates differences between layers. The slab's free faces can set its gap. The melt's height is fixed by an assumed volume for each oxide, which the added thickness mostly repeats.", "note": "This is one small glass. Its step scatters from glass to glass by 0.6 to 1.2 V, depending on the layer, so only the mean of many is a prediction. A state's shares are as the DFT code divides it among the atoms, and another division would give other shares.", "zero_of_the_shifts": "The blank only adds HfO₂ to HfO₂, which should shift nothing, yet its vacuum step lies 0.26 ± 0.05 V from that of the stack with no layer, for an unknown cause. So the zero of these shifts is unsure by about that much, and those from the blank were mostly more negative than the measured ones. This layer's mean shift is negative from the blank and positive from the stack with no layer, so the calculation doesn't show which way it moves a threshold.", "threshold_shift_of_all_cells_V": {"mean": -0.255, "standard_error": 0.071, "cells": 127, "mean_from_the_stack_with_no_layer": 0.009}, "r2SCAN": {"vacuum_step_hafnia_less_silica_eV": -1.859, "slab_gap_eV": 3.997, "highest_filled_state_shares": {"Si": 0.03, "O": 0.91, "Hf": 0.0, "Lu": 0.05, "Zr": 0.0}, "lowest_empty_state_shares": {"Si": 0.01, "O": 0.4, "Hf": 0.59, "Lu": 0.0, "Zr": 0.0}, "threshold_shift_V": -0.224, "largest_force_left_eV_per_angstrom": 0.106, "dopants": {"Lu": {"effective_coordination_number": 4.94, "oxygen_bond_angstrom": 2.194, "share_of_its_oxygens_on_Si": 0.73, "share_of_its_oxygens_on_Hf": 0.35}, "Zr": {"effective_coordination_number": 4.61, "oxygen_bond_angstrom": 2.056, "share_of_its_oxygens_on_Si": 0.3, "share_of_its_oxygens_on_Hf": 0.7}}, "Si_O_Si_bridges": 37, "oxygens_on_one_Si": 23, "O_O_bonds": 0}, "structure_from_the_learned_potentials": {"cell_angstrom": [10.5, 10.5, 29.0], "elements": "Si Si Si O O Si O Si O O O O O Si O Si O Si O O O Si O O Si O O O O O Si Si Si O Si Si O Si O O O O Si O Si O O O O O Si Si O O O Si Si O O O Si O O Si O O O O O O O O Hf O O O Hf O O O O O O O O O O O Hf Hf O O O O Hf O Hf Hf Hf Hf Hf O O O O Hf O Hf O Hf Hf O O O O Hf O O Hf O Hf Hf Hf O O Hf Hf O Hf Hf O O O O Hf O O O O O O O O O Lu O O Lu Lu O O O Zr O Lu O O O Zr O O Lu Lu O O", "tags": "100000100111101010100010000011111100110000011010001111111110111101101000122212212212222111111221112121211212122211211122211221112212212111221221111111111111111111111", "positions_angstrom": [[6.102, 6.507, 20.009], [4.351, 6.326, 8.794], [2.448, 8.462, 7.946], [2.838, 4.144, 6.106], [7.627, 9.33, 5.248], [5.653, 1.527, 7.695], [5.167, 0.709, 9.0], [7.677, 0.293, 5.942], [6.146, 0.677, 6.376], [4.06, 6.735, 14.683], [7.087, 1.587, 16.594], [4.157, 6.039, 10.371], [9.124, 5.909, 13.555], [7.079, 5.138, 6.048], [7.613, 1.369, 12.428], [1.261, 4.443, 6.355], [1.624, 3.613, 10.444], [0.442, 7.311, 6.296], [4.002, 9.423, 10.763], [1.574, 8.473, 6.562], [0.241, 3.421, 5.554], [9.214, 2.897, 5.87], [6.508, 4.572, 10.712], [8.537, 1.519, 5.211], [8.112, 7.9, 5.878], [5.745, 7.101, 8.636], [7.882, 7.853, 7.499], [10.353, 6.924, 7.747], [9.528, 3.812, 9.91], [1.024, 9.949, 11.357], [9.89, 6.963, 9.313], [1.022, 8.464, 10.774], [5.173, 6.554, 13.56], [0.376, 5.886, 10.096], [7.291, 6.694, 8.488], [4.309, 4.074, 6.784], [10.29, 0.759, 13.155], [7.11, 10.337, 12.883], [3.362, 9.729, 8.294], [4.557, 2.524, 7.096], [8.149, 4.062, 5.486], [8.451, 0.153, 7.36], [8.473, 1.536, 8.228], [9.978, 8.37, 10.144], [3.83, 0.056, 9.619], [7.405, 5.312, 7.64], [1.753, 8.204, 9.38], [3.285, 7.091, 7.86], [7.002, 2.208, 8.298], [9.685, 7.836, 5.444], [4.413, 9.278, 12.35], [7.837, 5.226, 14.185], [8.356, 6.564, 9.664], [1.931, 4.992, 13.993], [4.733, 2.828, 14.663], [10.176, 2.211, 13.862], [2.807, 2.646, 11.042], [8.873, 1.266, 9.756], [2.569, 2.45, 12.629], [4.376, 4.826, 8.218], [4.99, 4.81, 11.128], [5.186, 7.861, 12.608], [4.214, 3.407, 10.873], [0.474, 4.296, 9.516], [0.984, 4.418, 7.975], [2.886, 1.265, 10.165], [7.414, 6.617, 19.155], [9.368, 2.627, 7.468], [0.778, 7.537, 14.836], [7.318, 6.586, 5.313], [1.026, 5.926, 5.718], [5.529, 4.662, 5.858], [1.086, 10.032, 19.665], [3.76, 6.468, 21.966], [6.248, 1.222, 23.725], [3.76, 9.967, 21.968], [3.674, 4.851, 18.278], [6.29, 6.468, 21.768], [1.043, 6.464, 21.789], [10.366, 1.138, 20.231], [6.247, 4.719, 23.723], [3.448, 1.214, 23.786], [7.527, 1.501, 19.678], [8.687, 8.216, 23.789], [1.002, 4.714, 23.746], [6.247, 8.224, 23.718], [9.017, 2.961, 21.974], [2.968, 1.29, 16.468], [6.616, 10.295, 19.676], [6.256, 2.995, 19.617], [5.307, 4.996, 20.108], [10.188, 4.737, 20.129], [0.97, 2.319, 14.947], [6.289, 9.975, 21.764], [2.299, 6.465, 23.369], [7.989, 4.799, 15.819], [0.945, 6.338, 19.501], [2.357, 6.416, 15.494], [10.135, 1.213, 22.269], [3.808, 1.081, 18.294], [7.54, 9.966, 23.353], [5.078, 6.239, 17.833], [1.044, 9.966, 21.788], [10.234, 2.578, 17.672], [2.03, 4.313, 19.31], [2.299, 2.963, 23.368], [2.995, 9.699, 19.004], [10.132, 4.712, 22.271], [5.283, 7.97, 20.044], [7.54, 6.466, 23.356], [2.299, 9.965, 23.369], [9.016, 9.964, 21.972], [0.255, 8.203, 20.105], [0.557, 10.099, 15.465], [6.292, 2.964, 21.766], [8.41, 3.028, 16.885], [5.81, 8.27, 16.627], [7.871, 9.638, 18.38], [7.54, 2.962, 23.355], [3.447, 8.215, 23.785], [4.878, 4.717, 22.25], [1.006, 1.106, 16.678], [10.471, 8.362, 16.532], [1.044, 2.959, 21.787], [3.763, 2.966, 21.97], [4.138, 8.165, 17.99], [0.55, 2.962, 19.59], [5.542, 10.43, 12.502], [4.877, 8.219, 22.247], [4.88, 1.217, 22.249], [8.509, 8.216, 16.275], [1.003, 8.216, 23.746], [8.686, 4.712, 23.787], [0.348, 6.711, 17.637], [10.133, 8.215, 22.271], [7.41, 3.933, 18.338], [0.283, 9.969, 17.859], [5.333, 10.221, 18.014], [1.004, 1.217, 23.746], [8.69, 1.212, 23.788], [7.342, 3.929, 13.366], [9.017, 6.465, 21.977], [3.446, 4.717, 23.784], [1.89, 1.503, 18.822], [0.398, 5.501, 12.621], [2.708, 8.039, 16.688], [2.845, 4.677, 16.485], [8.068, 3.28, 11.303], [7.111, 6.552, 17.02], [10.062, 3.381, 12.74], [4.612, 3.006, 18.357], [8.074, 9.288, 12.206], [7.072, 9.804, 16.555], [4.816, 5.23, 12.698], [9.458, 0.04, 11.295], [6.598, 6.321, 14.356], [8.959, 2.331, 14.967], [7.078, 10.399, 14.525], [2.88, 3.186, 14.474], [1.194, 7.525, 12.069], [2.879, 6.7, 19.028], [1.194, 9.402, 13.535], [6.689, 2.143, 14.401], [4.991, 1.216, 20.129], [3.207, 9.515, 13.35]]}, "structure_after_r2SCAN": {"cell_angstrom": [10.5, 10.5, 29.0], "elements": "Si Si Si O O Si O Si O O O O O Si O Si O Si O O O Si O O Si O O O O O Si Si Si O Si Si O Si O O O O Si O Si O O O O O Si Si O O O Si Si O O O Si O O Si O O O O O O O O Hf O O O Hf O O O O O O O O O O O Hf Hf O O O O Hf O Hf Hf Hf Hf Hf O O O O Hf O Hf O Hf Hf O O O O Hf O O Hf O Hf Hf Hf O O Hf Hf O Hf Hf O O O O Hf O O O O O O O O O Lu O O Lu Lu O O O Zr O Lu O O O Zr O O Lu Lu O O", "tags": "100000100111101010100010000011111100110000011010001111111110111101101000122212212212222111111221112121211212122211211122211221112212212111221221111111111111111111111", "positions_angstrom": [[6.056, 6.879, 19.764], [4.351, 6.326, 8.794], [2.448, 8.462, 7.946], [2.838, 4.144, 6.106], [7.627, 9.33, 5.248], [5.653, 1.527, 7.695], [5.171, 0.714, 9.002], [7.677, 0.293, 5.942], [6.146, 0.677, 6.376], [4.244, 6.926, 14.635], [7.078, 1.884, 16.545], [4.11, 6.068, 10.366], [9.294, 6.078, 13.484], [7.079, 5.138, 6.048], [7.572, 1.54, 12.372], [1.261, 4.443, 6.355], [1.664, 3.708, 10.481], [0.442, 7.311, 6.296], [3.916, 9.501, 10.763], [1.574, 8.473, 6.562], [0.241, 3.421, 5.554], [9.214, 2.897, 5.87], [6.508, 4.684, 10.616], [8.537, 1.519, 5.211], [8.112, 7.9, 5.878], [5.745, 7.101, 8.636], [7.882, 7.853, 7.499], [10.353, 6.924, 7.747], [9.562, 3.842, 9.855], [1.032, 10.026, 11.312], [9.895, 6.994, 9.312], [1.039, 8.523, 10.765], [5.308, 6.727, 13.465], [0.395, 5.924, 10.093], [7.291, 6.694, 8.488], [4.309, 4.074, 6.784], [10.274, 0.895, 13.134], [7.047, 10.528, 12.834], [3.362, 9.729, 8.294], [4.557, 2.524, 7.096], [8.149, 4.062, 5.486], [8.451, 0.153, 7.36], [8.473, 1.536, 8.228], [9.978, 8.392, 10.173], [3.804, 0.107, 9.594], [7.405, 5.312, 7.64], [1.73, 8.222, 9.364], [3.285, 7.091, 7.86], [7.002, 2.208, 8.298], [9.685, 7.836, 5.444], [4.414, 9.388, 12.313], [7.967, 5.457, 14.089], [8.367, 6.586, 9.661], [2.056, 5.157, 13.932], [4.802, 3.127, 14.645], [10.17, 2.369, 13.803], [2.844, 2.709, 11.049], [8.886, 1.294, 9.749], [2.602, 2.482, 12.635], [4.376, 4.826, 8.218], [5.014, 4.895, 11.115], [5.249, 8.004, 12.48], [4.254, 3.472, 10.937], [0.508, 4.335, 9.513], [0.984, 4.418, 7.975], [2.898, 1.363, 10.118], [7.511, 6.99, 19.143], [9.368, 2.627, 7.468], [0.836, 7.807, 14.822], [7.318, 6.586, 5.313], [1.026, 5.926, 5.718], [5.529, 4.662, 5.858], [1.101, 10.42, 19.572], [3.782, 6.859, 21.871], [6.269, 1.612, 23.63], [3.782, 10.358, 21.872], [3.694, 5.252, 18.287], [6.312, 6.859, 21.673], [1.064, 6.855, 21.694], [10.399, 1.528, 20.133], [6.268, 5.11, 23.627], [3.47, 1.605, 23.691], [7.513, 1.861, 19.577], [8.709, 8.606, 23.693], [1.024, 5.105, 23.65], [6.269, 8.615, 23.623], [9.039, 3.352, 21.879], [2.976, 1.753, 16.341], [6.586, 10.649, 19.581], [6.276, 3.376, 19.52], [5.321, 5.323, 20.071], [10.215, 5.108, 20.03], [0.95, 2.569, 14.87], [6.311, 10.366, 21.669], [2.321, 6.856, 23.274], [8.087, 5.072, 15.732], [0.971, 6.725, 19.458], [2.478, 6.69, 15.325], [10.156, 1.603, 22.173], [3.843, 1.49, 18.17], [7.562, 10.357, 23.258], [5.245, 6.66, 18.097], [1.066, 10.357, 21.693], [10.246, 2.928, 17.597], [2.083, 4.686, 19.286], [2.321, 3.354, 23.273], [3.004, 10.093, 18.857], [10.154, 5.103, 22.176], [5.329, 8.414, 19.964], [7.562, 6.856, 23.26], [2.321, 10.356, 23.274], [9.038, 10.354, 21.877], [0.284, 8.597, 20.028], [0.736, 10.378, 15.433], [6.314, 3.355, 21.671], [8.413, 3.309, 16.818], [5.877, 8.509, 16.617], [7.861, 9.982, 18.328], [7.562, 3.353, 23.26], [3.469, 8.606, 23.69], [4.9, 5.108, 22.154], [1.018, 1.444, 16.61], [10.533, 8.675, 16.481], [1.066, 3.35, 21.691], [3.784, 3.357, 21.875], [4.167, 8.565, 17.934], [0.583, 3.343, 19.494], [5.489, 10.593, 12.421], [4.899, 8.61, 22.152], [4.901, 1.608, 22.153], [8.568, 8.54, 16.232], [1.025, 8.607, 23.651], [8.708, 5.103, 23.691], [0.328, 7.068, 17.629], [10.155, 8.606, 22.176], [7.409, 4.328, 18.212], [0.264, 10.321, 17.794], [5.326, 10.579, 17.874], [1.025, 1.608, 23.65], [8.711, 1.602, 23.692], [7.442, 4.155, 13.291], [9.039, 6.855, 21.881], [3.468, 5.107, 23.688], [1.922, 1.879, 18.708], [0.514, 5.549, 12.502], [2.819, 8.261, 16.6], [2.913, 5.106, 16.504], [8.077, 3.4, 11.235], [7.283, 6.842, 17.03], [10.081, 3.5, 12.655], [4.635, 3.403, 18.257], [7.997, 9.434, 12.211], [7.078, 10.08, 16.494], [4.929, 5.373, 12.668], [9.449, 0.083, 11.285], [6.766, 6.582, 14.193], [8.97, 2.516, 14.928], [7.01, 10.642, 14.473], [2.932, 3.327, 14.435], [1.269, 7.612, 12.063], [2.906, 7.102, 18.994], [1.237, 9.581, 13.495], [6.728, 2.393, 14.334], [4.979, 1.599, 20.014], [3.264, 9.564, 13.393]]}, "run_times": ["melt and quench of 2 cells with the learned potential PET-MAD, 64 runs (165 atoms): 2,137 to 4,841 s each on 4 vCPUs (AMD EPYC, Intel Xeon).", "r²SCAN relaxation, 127 runs (165 atoms): 140 to 736 s each on 16 vCPUs (AMD EPYC, Intel Xeon).", "HSE06 single point, 4 runs (165 atoms): 404 to 910 s each on 16 vCPUs (AMD EPYC, Intel Xeon)."]}